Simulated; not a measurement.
{"formula": "Cu2ZnSiTeS3", "space_group": "Cm", "property": "point defect", "of": {"defect": "Al on Zn's site"}, "method": {"name": "DD-RSH-CAM supercell at one k-point, with the atoms held where r²SCAN left them after a search in PBEsol, and corrected for its size", "program": "VASP 6.6.1, with our DFT code for the band gap and the permittivities, and pydefect 0.10.1 for the correction", "known_error": "Seventeen donors' levels were 0.19 eV from measured ones on average, but the six deeper than 0.1 eV were 0.4 off and the worst 1.7."}, "notes": ["Charges from +1 to −1 were calculated, in a supercell of 48 atoms whose images lie 10.1 Å apart. There, at one mean-value k-point, away from Γ, VASP relaxed eleven defect structures with PBEsol, and then, with r²SCAN, the best at each charge that the defect held. A relaxation stops, often at its first step in the second functional, once it is predicted to gain under 4 meV more in the first or 8 meV in the second, and that gain is counted. One that runs out of steps may have up to 50 meV left. The size correction (after Kumagai and Oba) uses a static permittivity of 9.5 to 10.7 by axis.", "Only the nearest neighbours are listed, so longer bonds may be left out.", "The remaining notes are on the crystal's structure and ground state.", "r²SCAN puts Cu's and Ag's filled d levels too high, so such a compound's gap is typically 0.6 to 1.1 eV too narrow, and can close."], "caution": "Some of these results are doubtful; see the notes after them.", "values": {"host_band_gap_eV": 2.16, "stable_charges": [1, 0, -1], "transition_levels": [{"charges": "+1/0", "above_valence_band_eV": 1.77, "below_conduction_band_eV": 0.39}, {"charges": "0/-1", "above_valence_band_eV": 1.88, "below_conduction_band_eV": 0.28}]}, "structure": {"cell": {"a": 7.723, "b": 7.565, "c": 6.612, "beta": 124.77}, "sites": [["Cu", "4b", 0, 0.2187, 0], ["Zn", "2a", 0.4912, 0, 0.46], ["Si", "2a", 0.9632, 0, 0.4617], ["Te", "2a", 0.3554, 0, 0.7403], ["S", "2a", 0.8618, 0, 0.7052], ["S", "4b", 0.3581, 0.2681, 0.2246]], "relaxed_in": "r²SCAN", "starting_structure": "a calculated one from the Open Quantum Materials Database"}, "ground_state": {"method": "r²SCAN", "program": "our DFT code", "energy_above_hull_meV_per_atom": 50, "magnetic_order": "none"}, "notes_on_the_results": {"notes": ["VASP then ran DD-RSH-CAM on three of the defect's structures and on the perfect cell, with the atoms held. Those are the states that were stable in r²SCAN or might become so, and the hybrid hasn't tested any other charge. The valence-band top is the perfect cell's highest level, moved by r²SCAN's step from its k-point to the true top, and the gap of 2.2 eV is DD-RSH-CAM's by our DFT code. These values leave out spin–orbit coupling, which hardly changes the ground state's gap. DD-RSH-CAM's share of exact exchange falls from 100% at short range to 13% at long range, which is the inverse of the crystal's electronic permittivity, and is half way between at 0.4 Å. In our tests DD-RSH-CAM gives Cu₂O its measured gap, but makes those of CuCl, CuBr and CuI 0.5 to 0.8 eV too wide.", "As the Fermi level rises through the gap, the defect's charge goes from +1 to 0, then −1. (+1/0) lies 1.77 eV above the valence-band top and 0.39 eV below the conduction-band bottom. (0/−1) lies 1.88 eV above the valence-band top and 0.28 eV below the conduction-band bottom.", "Counting from the valence-band top, the study from r²SCAN's energies, in HSE06's gap of 1.8 eV, has (+1/−1) at 1.45 eV. That puts (+1/−1) 0.39 eV below HSE06's conduction-band bottom.", "At a charge of +1, it has 3 S at 2.30 to 2.33 Å and 1 Te at 2.58 Å, where Zn had 3 S at 2.35 to 2.40 Å and 1 Te at 2.60 Å. At a charge of 0, with one unpaired electron and 53% of the atoms' spin on one Al and two Si, it has 3 S at 2.30 to 2.34 Å and 1 Te at 2.65 Å, where Zn had 3 S at 2.35 to 2.40 Å and 1 Te at 2.60 Å. At a charge of −1, it has 3 S at 2.31 to 2.43 Å, 1 Si at 2.47 Å and 1 Te at 2.86 Å, where Zn had 3 S at 2.35 to 2.40 Å and 1 Te at 2.60 Å, and lies 0.6 Å off the site.", "The charge 0 is stable by only 0.05 eV, which is within this method's error, so it may not be stable at all."]}, "run_times": {"this_property": ["Our DFT code, r²SCAN DFPT permittivity and Born charges with their ground state (8 atoms, 128 k-points, further k-points of its own for the field's response): 36 s on 16 vCPUs (AMD EPYC).", "Our DFT code, RPA@r²SCAN dielectric matrix at one q-point with its ground state (8 atoms, 4 k-points, 662 empty bands, 150 eV screening cutoff): 17 s on 16 vCPUs (AMD EPYC).", "Our DFT code, DD-RSH-CAM single point (8 atoms, 100 k-points): 46 s on 16 vCPUs (AMD EPYC).", "Our DFT code, DD-RSH-CAM's screened stand-in single point with band energies (8 atoms, 100 k-points, bands at 3 k-points): 68 s on 16 vCPUs (AMD EPYC).", "Our DFT code, r²SCAN single point (8 atoms, 60 k-points): 8 s on 4 vCPUs (AMD EPYC).", "Our DFT code, HSE06 single point with band energies (8 atoms, 100 k-points, bands at 3 k-points): 75 s on 16 vCPUs (AMD EPYC).", "Our DFT code, r²SCAN single point with band energies (8 atoms, 128 k-points, bands at 4 k-points): 14 s on 4 vCPUs (AMD EPYC).", "Our DFT code, r²SCAN DFPT Γ-point phonons, permittivity and Born charges with their ground state (8 atoms, 128 k-points, further k-points of its own for the field's response): 55 s on 16 vCPUs (AMD EPYC).", "pydefect, finite-size charge corrections, 15 runs: 2 to 3 s each on 4 vCPUs, summing to 31 s.", "Its runs, timed or not, include those on the perfect crystal, and the semilocal search for the defect's structures."]}}